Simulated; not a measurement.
{"formula": "Bi2CuSbO6", "space_group": "P2_1/c", "property": "electric field gradients and quadrupole couplings", "method": {"name": "r²SCAN", "program": "dft", "known_error": "In our tests on 74 crystals, 83 quadrupole couplings of various elements lay typically 10% from the measured ones, and within 25% four times in five, though small ones can be far off."}, "notes": ["The gradients are for atoms at rest. Vzz is the tensor's principal value of largest size. A coupling is the size of eQVzz/h, for the isotope's tabulated quadrupole moment Q (Stone, IAEA, INDC(NDS)-0833, 2021, and for Bi arXiv:2503.19488). A site's number counts its element's sites in the structure's order. The gradients are calculated with harder PAW data than usual, which can change the gradients at elements other than Bi by about a tenth.", "Spin–orbit coupling is left out, which can move the gradients at and beside Bi and Sb. In our tests it moved some heavy elements' by next to nothing, and Bi's in Bi₂Se₃ by over half.", "The remaining notes are on the crystal's structure and ground state.", "r²SCAN binds monovalent Cu in oxides too weakly against divalent Cu and the metal, by about 0.1 eV for each Cu atom in our test against measurement. So it makes Cu₂O unstable against CuO and Cu, though the real one is stable.", "r²SCAN puts Cu's and Ag's filled d levels too high, so such a compound's gap is typically 0.8 to 1.5 eV too narrow, and can close.", "With spin–orbit coupling a gap in r²SCAN is usually too narrow, so it needn't be nearer the real one than the gap without."], "caution": "Some of these results are doubtful; see the notes after them.", "structure": {"cell": {"a": 5.828, "b": 6.482, "c": 9.003, "beta": 126.53}, "sites": [["Bi", "4e", 0.257, 0.0576, 0.756], ["Cu", "2a", 0, 0, 0], ["Sb", "2d", 0.5, 0, 0.5], ["O", "4e", 0.1549, 0.1194, 0.4582], ["O", "4e", 0.3316, 0.7179, 0.4405], ["O", "4e", 0.362, 0.0478, 0.2347]], "relaxed_in": "r²SCAN", "starting_structure": "a calculated one from the Alexandria database"}, "values": {"sites": {"Bi": {"Vzz_1e21_V_per_m2": 6.76, "asymmetry": 0.69, "Vzz_axis": "towards a neighbouring O", "isotope": "209Bi", "quadrupole_coupling_size_MHz": 68.9, "highest_NQR_line_MHz": 11.0}, "Cu": {"Vzz_1e21_V_per_m2": -8.41, "asymmetry": 0.96, "isotope": "63Cu", "quadrupole_coupling_size_MHz": 44.7, "highest_NQR_line_MHz": 25.6}, "Sb": {"Vzz_1e21_V_per_m2": 10.5, "asymmetry": 0.35, "isotope": "121Sb", "quadrupole_coupling_size_MHz": 138, "highest_NQR_line_MHz": 40.6}, "O1": {"Vzz_1e21_V_per_m2": 6.98, "asymmetry": 0.58, "isotope": "17O", "quadrupole_coupling_size_MHz": 4.32, "highest_NQR_line_MHz": 1.23}, "O2": {"Vzz_1e21_V_per_m2": 8.61, "asymmetry": 0.09, "isotope": "17O", "quadrupole_coupling_size_MHz": 5.33, "highest_NQR_line_MHz": 1.6}, "O3": {"Vzz_1e21_V_per_m2": -7.1, "asymmetry": 0.4, "isotope": "17O", "quadrupole_coupling_size_MHz": 4.39, "highest_NQR_line_MHz": 1.28}}}, "ground_state": {"method": "r²SCAN", "program": "dft", "energy_above_hull_meV_per_atom": 99, "magnetic_order": "none"}, "notes_on_the_results": {"notes": ["By Löwdin's projections, Bi's p orbital along the axis of Vzz holds 0.53 electrons, and the two across it 0.54 each on average. These counts move charge from anions to cations, so they compare only between sites with like neighbours, and to about 0.03 electron. In our tests an imbalance of under 0.2 electron followed the gradient poorly.", "Where the asymmetry is near 1, Vzz's sign and axis say little."]}, "run_times": {"this_property": ["r²SCAN single point with electric field gradients (20 atoms, 150 k-points, 800 eV cutoff): 29 s on 16 vCPUs (AMD EPYC).", "r²SCAN single point (20 atoms, 150 k-points): 14 s on 16 vCPUs (AMD EPYC).", "Together these used 11 vCPU-minutes."]}}